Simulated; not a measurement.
{"formula": "Nd(SO4)(OH)", "space_group": "P2_1/c", "property": "Bader charges", "method": {"name": "r²SCAN, with Bader's analysis of the density", "program": "our DFT code", "known_error": "In our tests on ten compounds of lanthanides with 4f in the core, our DFT code's charge on the lanthanide was 0.03 to 0.08 e higher than VASP's, and no other element's differed by more."}, "notes": ["Sites are numbered by element in the order of the structure's list, and are given only where an element's atoms differ by 0.05 e or more.", "A Bader charge is not an oxidation state: in a salt it's usually smaller, and in an alloy it also counts how the atoms share the space.", "Our own script averages the atoms' charges, and gives any maximum of the density on a bond between two like atoms of a non-metal or metalloid to those atoms.", "The remaining notes are on the crystal's structure and ground state.", "Nd is calculated as trivalent, with its 4f electrons held in the core, so their moment and levels are left out. Its PAW file is pslibrary's, regenerated with an added f projector that was set by agreement with VASP.", "The gap in r²SCAN is usually too narrow, but the 4f levels that are left out, above all Pr's and Tb's, can really lie inside a wide gap, and make the real one narrower still."], "values": {"mean_charges_e": {"Nd": 2.36, "H": 0.59, "S": 4.11, "O": -1.41}, "charges_of_unlike_sites_e": {"O1": -1.44, "O2": -1.44, "O3": -1.31, "O4": -1.43, "O5": -1.45}, "mean_basin_volumes_Å3": {"Nd": 15.9, "H": 2.3, "S": 3.3, "O": 14.1}}, "structure": {"cell": {"a": 4.491, "b": 12.491, "c": 7.043, "beta": 111.34}, "sites": [["Nd", "4e", 0.1642, 0.0644, 0.3019], ["H", "4e", 0.2101, 0.6543, 0.9742], ["S", "4e", 0.4052, 0.1455, 0.8869], ["O", "4e", 0.198, 0.0687, 0.9488], ["O", "4e", 0.2278, 0.2455, 0.8185], ["O", "4e", 0.2363, 0.5852, 0.0413], ["O", "4e", 0.3014, 0.6654, 0.4386], ["O", "4e", 0.4717, 0.0963, 0.7157]], "relaxed_in": "r²SCAN", "starting_structure": "a measured one from the Crystallography Open Database"}, "ground_state": {"method": "r²SCAN", "program": "our DFT code", "energy_above_hull_meV_per_atom": 0, "magnetic_order_without_4f_moments": "none"}, "run_times": {"this_property": ["Our DFT code, r²SCAN single point with Bader charges (32 atoms, 96 k-points): 36 s on 16 vCPUs (AMD EPYC)."]}}